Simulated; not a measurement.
{"reaction": "Hf(OMe)3(OiPr) → Hf(OMe)3 + OiPr", "what": "Loss of OiPr from isopropoxotrimethoxohafnium as a radical, in the gas", "ligands": {"OMe": "methoxo", "OiPr": "isopropoxo"}, "about": "Each species is calculated as one uncharged molecule in vacuum, in its lowest form found, whatever its form in a real solid, liquid or vapour. Molecules are chosen to fill series, and some have never been made.", "series": ["Loss of OiPr from M(OMe)3(OiPr) as a radical, in the gas", "Loss of X from Hf(OMe)3X as a radical, in the gas", "Loss of OiPr from Hf(OiPr)Z3 as a radical, in the gas"], "method": {"program": "The DFT code, in Gaussian basis sets, with all electrons and scalar relativity (X2C).", "structures": "Shapes, conformers and spins were searched with the learned potential OrbMol-v2. The lowest few of each spin were then relaxed in PBE0-D3(BJ), which also gave the harmonic vibrations. That used x2c-TZVPPall on C and H, and the energies' basis on other atoms.", "energies": "Single points on those structures, each with a search for lower electronic states, in x2c-TZVPPall (quadruple zeta from K on) with added diffuse functions, and with no counterpoise correction. Open shells are unrestricted, and so is a singlet where that lowers it. Each species has the spin that is lowest in ωB97M-V, which is the main method. ωB97M(2) is a double hybrid. Its second-order term can fail badly for a partly filled d shell, above all in the first row.", "CCSD(T)": "On restricted Hartree–Fock orbitals, in x2c-TZVPPall, plus MP2's change on going to x2c-QZVPPall with added diffuse functions. Hf to Hg instead have cc-pwCVTZ-PP and cc-pwCVQZ-PP, with core potentials. The valence is correlated, with any shells just under it, and the rest is frozen. It isn't extrapolated to a complete basis.", "thermal_terms": "An ideal gas at 1 bar, of rigid rotors with PBE0-D3(BJ)'s unscaled harmonic vibrations. The entropy of modes under about 100 cm⁻¹ is damped by Grimme's formula. Only one conformer counts, so entropies and free energies of floppy molecules are rough. All the methods share these terms, and the spin–orbit shift.", "charges_and_bond_orders": "Intrinsic charges and spin populations come from the DFT code's own form of intrinsic atomic orbitals, and bond orders are Wiberg–Mayer indices in similar orbitals.", "spin_orbit_coupling": "Its shift is that of self-consistent two-component PBE0, in a triple-zeta basis with spin–orbit core potentials on heavy atoms. A light degenerate radical has its first-order lowering instead, and a free F, Cl or Br atom has its hydride's shift plus that lowering (an atom's from the DFT code's built-in PBE atom)."}, "check_against_measurements": "This reaction counts as unchecked, as the check had too few cases like it. On 30 measured transition metals' bond enthalpies (nearly all to F, Cl or methyl, and none of them to Zr or Hf), ωB97M-V is off by a mean of 18 kJ/mol (4.8%), and passes the marks that were set beforehand.", "check_of_the_search": "Of 139 random reactions that were searched again, with 2.5 times the effort and other random starts, 0 of 263 species and 2 of 32 saddles came out over 4 kJ/mol lower. The largest fall in a barrier was 41 kJ/mol (13%). The reaction enthalpies moved by a mean of 0.1 kJ/mol (0.04%). That leaves out 1 whose repeat hadn't ended.", "products_less_reactants": {"enthalpy_at_298_K_kJ_per_mol": {"ωB97M-V": 493.0, "PBE0-D3(BJ)": 472.3, "r²SCAN-D4": 468.4, "ωB97M(2)": 495.4, "CCSD(T)": 505.9}, "agreement": "The 5 values agree on its sign. They span 38 kJ/mol, or 8% of ωB97M-V's.", "its_parts_kJ_per_mol": {"ωB97M-V electronic energy": 502.6, "spin–orbit shift": -0.1, "PBE0-D3(BJ) zero-point energy": -8.9, "heating to 298 K": -0.6}, "PBE0-D3(BJ)_entropy_at_298_K_J_per_mol_K": 184, "ωB97M-V_Gibbs_energy_at_1_bar_kJ_per_mol": {"298 K": 438, "500 K": 396, "700 K": 355}, "D3(BJ)_dispersion's_part_of_PBE0's_value_kJ_per_mol": 11.6}, "the_broken_bond_in_PBE0-D3(BJ)": {"ligand": "OiPr", "distances_Å": {"Hf–O": 1.916}, "bond_order": 0.97, "relaxed_force_constant_N_per_m": 389, "ligand's_intrinsic_charge_e": -0.38, "ligand's_Bader_charge_e": -0.67, "electronic_energy_to_part_the_unrelaxed_fragments_kJ_per_mol": 511, "their_relaxation_afterwards_kJ_per_mol": {"the rest": -25, "the ligand": -5}}, "ceilings_on_the_rate": {"method": "A rough ceiling, as no path was searched: the equilibrium constant, times the rate at which the two products would rejoin if every collision of hard spheres 5 Å across did so, and at most kT/h. A barrier to rejoining, a change of spin or the need to line up makes the real rate lower, perhaps by powers of ten. It's the forward rate alone, in the high-pressure limit, so a small molecule at a reactor's pressure can be far slower, and a surface far faster. The rates aren't checked against measurements, and an error of 10 kJ/mol changes one 8-fold at 300 °C. The methods share their entropies, whose error can be tenfold too, and isn't in the spread.", "200 °C": {"log10_of_the_rate_per_s": {"ωB97M-V": -34.6, "PBE0-D3(BJ)": -32.4, "r²SCAN-D4": -31.9, "ωB97M(2)": -34.9, "CCSD(T)": -36.1}, "spread_across_methods_in_powers_of_ten": 4.1, "in_ωB97M-V": {"set_by": "the products' parting", "ΔH_kJ_per_mol": 491, "log10_of_the_prefactor_of_exp(−ΔH/RT)_per_s": 19.6}}, "300 °C": {"log10_of_the_rate_per_s": {"ωB97M-V": -25.0, "PBE0-D3(BJ)": -23.2, "r²SCAN-D4": -22.8, "ωB97M(2)": -25.3, "CCSD(T)": -26.2}, "spread_across_methods_in_powers_of_ten": 3.4, "in_ωB97M-V": {"set_by": "the products' parting", "ΔH_kJ_per_mol": 490, "log10_of_the_prefactor_of_exp(−ΔH/RT)_per_s": 19.6}}, "400 °C": {"log10_of_the_rate_per_s": {"ωB97M-V": -18.3, "PBE0-D3(BJ)": -16.7, "r²SCAN-D4": -16.4, "ωB97M(2)": -18.5, "CCSD(T)": -19.3}, "spread_across_methods_in_powers_of_ten": 2.9, "in_ωB97M-V": {"set_by": "the products' parting", "ΔH_kJ_per_mol": 489, "log10_of_the_prefactor_of_exp(−ΔH/RT)_per_s": 19.6}}}, "species": [{"species": "Hf(OMe)3(OiPr)", "name": "isopropoxotrimethoxohafnium", "formula": "C6H16HfO4", "spin": "singlet", "starts_relaxed": {"by the learned potential": 40, "by DFT, until clearly higher": 3}, "in_PBE0-D3(BJ)": {"bonds_to_the_centre": [{"ligand": "OMe", "count": 3, "distances_Å": {"Hf–O": 1.916}, "bond_order": 0.96, "relaxed_force_constant_N_per_m": 406, "ligand's_intrinsic_charge_e": -0.39}, {"ligand": "OiPr", "count": 1, "distances_Å": {"Hf–O": 1.916}, "bond_order": 0.97, "relaxed_force_constant_N_per_m": 389, "ligand's_intrinsic_charge_e": -0.38}], "angles_degrees": {"O–Hf–O": [109, 110]}, "centre's_charge_e": {"intrinsic": 1.57, "Bader": 2.69}, "dipole_moment_D": 0.22, "highest_filled_level_eV": -7.45, "orbital_gap_eV": 7.18, "zero_point_energy_kJ_per_mol": 581.5, "entropy_at_298_K_J_per_mol_K": 598, "strongest_harmonic_infrared_bands_[cm⁻¹,km/mol]": [[488, 212], [1215, 596], [1230, 1374], [3000, 399], [3066, 243]], "atoms_Å": "Hf 0.000 0.000 0.000; C 0.312 -1.607 -2.865; O 0.169 -0.942 -1.660; H -0.608 -1.547 -3.456; H 0.541 -2.666 -2.701; H 1.125 -1.172 -3.457; C -0.077 -2.147 2.504; O -0.055 -1.250 1.451; H -0.063 -3.179 2.138; H -0.979 -2.014 3.110; H 0.793 -2.006 3.154; C -2.756 1.812 -0.026; O -1.610 1.038 -0.006; H -3.418 1.552 0.807; H -2.510 2.877 0.055; H -3.312 1.664 -0.959; C 1.928 3.451 0.756; C 2.512 2.062 0.579; C 3.216 1.578 1.833; O 1.504 1.165 0.224; H 1.203 3.452 1.574; H 2.711 4.177 0.988; H 1.419 3.770 -0.154; H 3.242 2.092 -0.241; H 4.039 2.244 2.100; H 3.618 0.575 1.682; H 2.514 1.544 2.669"}}, {"species": "Hf(OMe)3", "name": "trimethoxohafnium", "formula": "C3H9HfO3", "spin": "doublet", "⟨S²⟩_in_ωB97M-V": 0.751, "starts_relaxed": {"by the learned potential": 32, "by DFT, until clearly higher": 1}, "in_PBE0-D3(BJ)": {"bonds_to_the_centre": [{"ligand": "OMe", "count": 3, "distances_Å": {"Hf–O": 1.909}, "bond_order": 1.01, "relaxed_force_constant_N_per_m": 411, "ligand's_intrinsic_charge_e": -0.38}], "angles_degrees": {"O–Hf–O": [120]}, "centre's_charge_e": {"intrinsic": 1.15, "Bader": 2.07}, "centre's_intrinsic_spin_population": 1.04, "dipole_moment_D": 0.01, "highest_filled_level_eV": -4.47, "orbital_gap_eV": 3.16, "zero_point_energy_kJ_per_mol": 324.6, "entropy_at_298_K_J_per_mol_K": 483, "strongest_harmonic_infrared_bands_[cm⁻¹,km/mol]": [[174, 31], [493, 152], [1222, 1393], [3010, 346], [3079, 203]], "atoms_Å": "Hf 0.000 0.000 0.000; C -3.050 -1.047 0.682; O -1.767 -0.606 0.394; H -3.733 -0.807 -0.138; H -3.430 -0.573 1.593; H -3.061 -2.131 0.830; C 1.439 -0.848 -2.841; O 0.834 -0.495 -1.644; H 0.697 -1.205 -3.563; H 2.171 -1.646 -2.682; H 1.959 0.009 -3.280; C 1.607 1.897 2.164; O 0.934 1.097 1.252; H 0.916 2.586 2.661; H 2.382 2.488 1.666; H 2.087 1.282 2.932"}}, {"species": "OiPr", "name": "isopropoxyl radical", "formula": "C3H7O", "smiles": "CC(C)[O]", "spin": "doublet", "⟨S²⟩_in_ωB97M-V": 0.754}], "run_times": ["search over shapes, conformers and spins, with the learned potential OrbMol-v2, 3 runs (11 to 27 atoms): 14 to 207 s each on 4 vCPUs (AMD EPYC).", "PBE0-D3(BJ) relaxations and vibrations, in the DFT code (27 atoms): 578 s on 16 vCPUs (AMD EPYC).", "single points in four functionals, with PBE0's charges and bond orders, in the DFT code (27 atoms): 175 s on 16 vCPUs (AMD EPYC).", "PBE0-D3(BJ) relaxations and vibrations, in the DFT code (16 atoms): 288 s on 8 vCPUs (AMD EPYC).", "single points in four functionals, with PBE0's charges and bond orders, in the DFT code (16 atoms): 140 s on 8 vCPUs (AMD EPYC).", "PBE0-D3(BJ) relaxations and vibrations, in the DFT code (11 atoms): 35 s on 4 vCPUs (AMD EPYC).", "single points in four functionals, with PBE0's charges and bond orders, in the DFT code (11 atoms): 49 s on 4 vCPUs (AMD EPYC).", "PBE0 single points without and with spin–orbit coupling, in the DFT code, 2 runs (16 to 27 atoms): 24 to 48 s each on 8 vCPUs (AMD EPYC).", "CCSD(T) in a triple-zeta basis, and MP2 in a quadruple-zeta one, in the DFT code (27 atoms): 38 s on one H100.", "CCSD(T) in a triple-zeta basis, and MP2 in a quadruple-zeta one, in the DFT code, in which at least one calculation stopped for want of memory (16 atoms): 110 s on 16 vCPUs (AMD EPYC).", "CCSD(T) in a triple-zeta basis, and MP2 in a quadruple-zeta one, in the DFT code (16 atoms): 1,003 s on 32 vCPUs (AMD EPYC).", "PBE0 single points without and with spin–orbit coupling, in the DFT code (11 atoms): 33 s on 4 vCPUs (AMD EPYC).", "CCSD(T) in a triple-zeta basis, and MP2 in a quadruple-zeta one, in the DFT code (11 atoms): 95 s on 8 vCPUs (AMD EPYC).", "PBE0-D3(BJ) single points of the two unrelaxed fragments, in the DFT code (16 atoms): 25 s on 8 vCPUs (AMD EPYC)."]}